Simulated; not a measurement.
{"formula": "BaCuTe2S4", "space_group": "I-42m", "property": "Bader charges", "method": {"name": "r²SCAN, with Bader's analysis of the density", "program": "our DFT code", "known_error": "In our tests on over 100 crystals, our DFT code's and VASP's mean charges of an element differed by 0.01 e in the median, and by about 0.3 e at most, in perchlorates, where our DFT code's match a calculation with all the electrons."}, "notes": ["A Bader charge is not an oxidation state: in a salt it's usually smaller, and in an alloy it also counts how the atoms share the space.", "Our own script averages the atoms' charges, and gives any maximum of the density on a bond between two like atoms of a non-metal or metalloid to those atoms.", "Electrons between the atoms, as in an electride, count as an atom's unless the density has a maximum there.", "The values leave out spin–orbit coupling."], "values": {"mean_charges_e": {"Ba": 1.51, "Cu": 0.58, "Te": 0.61, "S": -0.83}, "mean_basin_volumes_Å3": {"Ba": 25.9, "Cu": 13.6, "Te": 27.5, "S": 25.5}}, "structure": {"cell": {"a": 7.1, "c": 7.791}, "sites": [["Ba", "2a", 0, 0, 0], ["Cu", "2b", 0, 0, 0.5], ["Te", "4d", 0, 0.5, 0.25], ["S", "8i", 0.1928, 0.1928, 0.3363]], "relaxed_in": "r²SCAN", "starting_structure": "a calculated one from the Alexandria database"}, "ground_state": {"method": "r²SCAN", "program": "our DFT code", "energy_above_hull_meV_per_atom": 113, "magnetic_order": "none"}, "run_times": {"this_property": ["Our DFT code, r²SCAN single point with Bader charges (8 atoms, 8×8×8 k-mesh): 28 s on 4 vCPUs (Intel Xeon)."]}}